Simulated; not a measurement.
{"formula": "ScNi9Al2", "space_group": "P4/mmm", "property": "electric field gradients and quadrupole couplings", "method": {"name": "r²SCAN", "program": "our DFT code", "known_error": "In our tests on 74 crystals, none a known magnet or with a U, 83 quadrupole couplings lay typically 10% from the measured ones, but small ones can be far off, and in four salts with nearly degenerate d orbitals Fe's Mössbauer splittings were mostly 1.6 to 3 times too large."}, "notes": ["The gradients are for atoms at rest. Vzz is the tensor's principal value of largest size. A coupling is the size of eQVzz/h, for the isotope's tabulated quadrupole moment Q (Stone, IAEA, INDC(NDS)-0833, 2021). A site's number counts its element's sites in the structure's order.", "The gradient at Ni1, Ni2, Ni3 and Ni4 is less sure than the known error says. In our repeats of gradients over 0.3 × 10²¹ V/m² that passed our other checks, our DFT code's and VASP's sizes differed by over a quarter at 17 of 48 sites of Ni and 12 of 44 of Ir, against 4% of all others.", "The gradients are those of the magnetic state, whose order, uneven filling of the orbitals or slight distortion can give a site a gradient or an asymmetry that the structure's symmetry forbids. Where it makes a site's atoms differ, the largest is given. An NQR line leaves out the hyperfine field of that order, which would split it."], "caution": "Some of these results are doubtful; see the notes after them.", "values": {"sites": {"Sc": {"Vzz_1e21_V_per_m2": 0.31, "asymmetry": 0.0, "isotope": "45Sc", "quadrupole_coupling_size_MHz": 1.64, "highest_NQR_line_MHz": 0.352}, "Ni1": {"Vzz_1e21_V_per_m2": -3.76, "asymmetry": 0.0, "isotope": "61Ni", "quadrupole_coupling_size_MHz": 14.7, "highest_NQR_line_MHz": 7.36}, "Ni2": {"Vzz_1e21_V_per_m2": -1.81, "asymmetry": 0.66, "isotope": "61Ni", "quadrupole_coupling_size_MHz": 7.08, "highest_NQR_line_MHz": 3.79}, "Ni3": {"Vzz_1e21_V_per_m2": -0.58, "asymmetry": 0.0, "isotope": "61Ni", "quadrupole_coupling_size_MHz": 2.26, "highest_NQR_line_MHz": 1.13}, "Ni4": {"Vzz_1e21_V_per_m2": -1.14, "asymmetry": 0.77, "isotope": "61Ni", "quadrupole_coupling_size_MHz": 4.47, "highest_NQR_line_MHz": 2.45}, "Al": {"Vzz_1e21_V_per_m2": -0.11, "asymmetry": 0.0, "Vzz_axis": "along c", "isotope": "27Al", "quadrupole_coupling_size_MHz": 0.387, "highest_NQR_line_MHz": 0.116}}}, "structure": {"cell": {"a": 3.591, "c": 10.629}, "sites": [["Sc", "1a", 0, 0, 0], ["Ni", "1c", 0.5, 0.5, 0], ["Ni", "2e", 0, 0.5, 0.5], ["Ni", "2h", 0.5, 0.5, 0.3384], ["Ni", "4i", 0, 0.5, 0.1784], ["Al", "2g", 0, 0, 0.3388]], "relaxed_in": "r²SCAN", "starting_structure": "a calculated one from the Alexandria database"}, "ground_state": {"method": "r²SCAN", "program": "our DFT code", "energy_above_hull_meV_per_atom": 12, "magnetic_order": "ferromagnetic"}, "notes_on_the_results": {"notes": ["By Löwdin's projections, Al's p orbital along the axis of Vzz holds 0.86 electrons, and the two across it 0.85 each on average. These counts move charge from anions to cations, so they compare only between sites with like neighbours, and to about 0.03 electron. In our tests an imbalance of under 0.2 electron followed the gradient poorly.", "At Sc, Ni1, Ni2, Ni3 and Ni4, a coarser mesh of k-points may change the gradient by up to a quarter, or by 0.04 × 10²¹ V/m² where it is small.", "The remaining notes are on the crystal's structure and ground state.", "DFT often gives a metal weak moments that the real one lacks, so this one's may not be real."]}, "run_times": {"this_property": ["Our DFT code, r²SCAN single point with electric field gradients, 2 runs (12 atoms, spin-polarised): 32 s (600 k-points) and 64 s (1,296 k-points) on 16 vCPUs (AMD EPYC).", "Our DFT code, r²SCAN single point (12 atoms, 600 k-points, spin-polarised): 42 s on 16 vCPUs (AMD EPYC).", "Together these used 37 vCPU-minutes."]}}